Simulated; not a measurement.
{"formula": "V2GaN", "space_group": "R-3m", "property": "optical response and colour of a metal", "method": {"name": "r²SCAN", "program": "dft", "known_error": "In our tests on 21 metals, its reflectance near 633 nm missed the measured one by 4 percentage points in the median, but by 19 to 28 in copper, TiN and AuAl₂, and in an earlier test by 38 in VN."}, "notes": ["The spectrum is that of independent particles, without local fields or spin–orbit coupling. The free electrons' damping isn't calculated, but taken as 0.1 eV. The transitions between bands are smeared by 0.1 eV, and their lifetimes, which would smooth peaks and dips, are left out.", "A reflectance is a flat surface's at normal incidence, and the colour is that of its mirror reflection in daylight. They and ε are means over polarisations. The film is free-standing and has that mean ε, and the sunlight is AM1.5G. The sphere is far smaller than the wavelength, and a value for a range is a mean over photon energy. The dip is the lowest clear local minimum from 390 to 750 nm, and its place is only rough.", "These are the figures of the magnetic order that is given, and can change much with that order. The plasma energy and colour can be far off if the moments are false.", "The lowest plasmon is taken as the first energy at which ε₁ rises through zero with an ε₂ under 2, or under 5 if that zero is sharp. The strongest peak of energy loss can lie far higher. Over 8 eV ε₁ often grazes zero, so the plasmon can be many eV wide, and another zero could have counted. Its energy hasn't been tested against measurement.", "The remaining notes are on the crystal's structure and ground state.", "r²SCAN can give a metal moments that are too large, or that the real one lacks, and can choose the wrong order."], "caution": "The crystal's structure or ground state is in some doubt; see the notes after the results.", "values": {"unscreened_plasma_energy_of_free_electrons_eV": 3.07, "least_unscreened_plasma_energy_over_polarisations_eV": 1.5, "polarisation_of_plasmon_and_onset": "across c", "lowest_plasmon_eV": 16.79, "interband_onset_eV": null, "reflectance_percent": {"450 nm": 50, "550 nm": 50, "633 nm": 57, "650 nm": 57}, "permittivity_at_633_nm": {"ε1": -2.2, "ε2": 21}, "dip_in_reflectance": {"wavelength_nm": 400, "reflectance_percent": 45}, "interband_ε2": {"0.5 eV": 42, "0.75 eV": 55, "1 eV": 44, "1.25 eV": 36, "1.5 eV": 30, "2 eV": 20, "3 eV": 13, "5 eV": 11}, "plasmonic_quality_−ε1/ε2_at_633_nm": 0.1, "colour_CIELAB": {"L*": 77, "a*": 5, "b*": 2, "C*": 6}, "sunlight_absorbed_by_an_opaque_piece_percent": 43, "daylight_through_a_10_nm_film_percent": 26, "width_of_hyperbolic_range_eV": 0.0, "absorption_of_a_small_sphere_in_water_um2_per_um3": {"400 to 700 nm": 15, "700 to 1350 nm": 4.1}, "mean_interband_ε2_from_800_to_2500_nm": 43}, "structure": {"cell": {"a": 2.927, "c": 19.321}, "sites": [["V", "6c", 0, 0, 0.2225], ["Ga", "3a", 0, 0, 0], ["N", "3b", 0, 0, 0.5]], "relaxed_in": "r²SCAN", "starting_structure": "a calculated one from the Alexandria database"}, "ground_state": {"method": "r²SCAN", "program": "dft", "energy_above_hull_meV_per_atom": 46, "magnetic_order": "antiferromagnetic"}, "notes_on_the_results": {"notes": ["The free electrons' plasma energy is 3.07 eV (3.6 across c and 1.5 along c). The plasmon is given for light polarised across c, where the crystal conducts best. That polarisation's ε₁ first rises through zero at 0.45 eV, but with an ε₂ of 49 that is too damped to count as a plasmon. The lowest zero that is sharp, or has little loss, is the plasmon at 16.79 eV.", "Up to 8 eV, the mean ε₂ of the transitions between bands has local peaks of 59 at 0.7 eV and 13 at 4.5 eV. For light polarised across c, the ε₂ of the transitions between bands is already over 1 at 0.3 eV, the lowest energy that is looked at, so no onset is given. A clear window, in which it stays under 1 just above the plasmon, is looked for only where the plasmon lies under 5 eV.", "Between 0.5 and 5 eV, a small sphere of it in water absorbs with its most prominent peak at 3.97 eV, where its cross-section for each volume is 38 μm² per μm³ and ε is 0.07 + 9.3i. By 5 eV that cross-section has risen further, to 47. The sphere's plasmon needs ε₁ near −3.5 and a small ε₂.", "From 2.52 eV to 3.11 eV, ε₁ is negative for one polarisation and positive for another, and that is the widest of several such stretches. But to count as hyperbolic it has to be larger in size than ε₂ in both, and no such range is 0.05 eV wide. Within that stretch it comes nearest at 2.99 eV, where ε is 2.9 + 14i across c and −2.5 + 12i along c.", "The remaining notes are on the crystal's structure and ground state.", "Another structure of this formula, one from the Materials Project in space group P6_3/mmc, lies 39 meV per atom below the crystal."]}, "run_times": {"this_property": ["r²SCAN single point with independent-particle optics (8 atoms, 1,323 k-points, 97 bands, k·p interpolation between the k-points, spin-polarised): 50 s on 16 vCPUs (Intel Xeon)."]}}